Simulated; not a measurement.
{"formula": "PdGeS", "space_group": "Pca2_1", "property": "dielectric response", "method": {"name": "r²SCAN perturbation theory, at 0 K", "program": "dft"}, "notes": ["The indices and the reflectance, at normal incidence, hold well below the gap and above the vibrations, and the polarisability is by Clausius and Mossotti's relation. A single permittivity is a mean over directions, and the single index and the reflectance follow from the mean electronic permittivity. The principal indices are listed lowest first, and the birefringence is their spread.", "Tensors have x along a and y in the plane of a and b, and a Born tensor is that of the atom at its site's listed position, with a row for each direction of the field.", "The listed frequencies are harmonic, at Γ and transverse, with each degenerate set given once. Stability away from Γ wasn't calculated.", "The static permittivity is for a cell that keeps its shape, so it leaves out any part from a piezoelectric strain."], "caution": "Some of these results are doubtful; see the notes after them.", "structure": {"cell": {"a": 5.909, "b": 5.969, "c": 5.872}, "sites": [["Pd", "4a", 0.0041, 0.2496, 0], ["Ge", "4a", 0.1089, 0.367, 0.3905], ["S", "4a", 0.1153, 0.8616, 0.1113]], "relaxed_in": "r²SCAN", "starting_structure": "a calculated one, made by putting other elements into a structure from the Materials Project or the Crystallography Open Database and relaxing it with the learned potential PET-OMat"}, "values": {"static_permittivity": 29.2, "electronic_permittivity": 22.0, "ionic_permittivity": 7.21, "refractive_index": 4.69, "principal_refractive_indices": [4.514, 4.717, 4.825], "birefringence": 0.31, "reflectance_below_the_gap": 0.42, "electronic_polarisability_Å3_per_formula_unit": 10.8, "static_permittivity_tensor": [[31.0, 0, 0], [0, 24.5, 0], [0, 0, 32.0]], "electronic_permittivity_tensor": [[23.3, 0, 0], [0, 20.4, 0], [0, 0, 22.2]], "born_charges_e": [{"site": "Pd", "mean": -1.74, "tensor": [[-1.79, 0.21, 0.47], [0.41, -1.6, -0.36], [0.45, -0.64, -1.84]]}, {"site": "Ge", "mean": 3.61, "tensor": [[3.71, -0.11, -0.52], [0.38, 3.25, -0.34], [-0.33, -0.03, 3.85]]}, {"site": "S", "mean": -1.86, "tensor": [[-1.92, 0.64, 0.1], [0.27, -1.65, 0.06], [0.3, 0.42, -2.01]]}], "infrared_active_frequencies_cm-1": [112, 112, 117, 165, 167, 167, 193, 194, 196, 198, 207, 208, 208, 242, 253, 271, 277, 278, 279, 292, 298, 332, 348, 353], "permittivity_that_each_adds": [0.21, 0.59, 0.26, 0.0, 0.0, 0.01, 0.12, 0.16, 0.56, 1.7, 0.27, 1.87, 0.01, 0.16, 0.77, 0.0, 0.0, 0.03, 0.04, 0.1, 0.07, 0.09, 0.13, 0.04], "other_optical_frequencies_cm-1": [113, 122, 125, 191, 215, 248, 275, 296, 353], "highest_polar_longitudinal_frequency_cm-1": 354}, "ground_state": {"method": "r²SCAN", "program": "dft", "energy_above_hull_meV_per_atom": 0, "magnetic_order": "none"}, "notes_on_the_results": {"notes": ["The k-mesh may be coarse for the vibrations. It wasn't refined further, since a small error in their forces would change the static permittivity by under 4%.", "The least direct gap is only 0.71 eV in r²SCAN, whose gaps are usually too narrow, so the electronic permittivity and the figures that grow with it may be too large. In our tests r²SCAN's ε∞ was 7% above measurement in GaAs, but 29% in Cu₂O, whose band edge has d states.", "Of the 7.21 that the ions add to the mean permittivity, 1.87 comes from the vibration at 208 cm⁻¹ (kinetic energy 67% Ge, 18% S and 15% Pd), 1.70 from that at 198 cm⁻¹ (65% Ge, 19% S and 16% Pd) and 0.77 from that at 253 cm⁻¹ (65% Ge, 21% Pd and 14% S). The lowest vibration that adds 0.1 or more is at 112 cm⁻¹ (49% Pd and 43% Ge), and adds 0.21. The polar vibrations' mean frequency, weighted by what each adds and taken over inverse squares, is 182 cm⁻¹.", "The lowest optical vibration's kinetic energy is 49% Pd and 43% Ge, and the highest one's 86% S and 14% Ge.", "With so narrow a gap the electronic permittivity can be far off.", "The remaining notes are on the crystal's structure and ground state.", "In r²SCAN, a gap as narrow as this crystal's is often half the real one, or less."], "on_the_method": {"known_error": "In our tests against measurements, in r²SCAN, electronic permittivities over 5, in transition metals' compounds, were typically 16% too high (12 crystals), and static ones from 20 to 40 were 16% off (20, mostly measured at room temperature)."}}, "run_times": {"this_property": ["r²SCAN DFPT Γ-point phonons, permittivity and Born charges with their ground state (12 atoms, 200 k-points, 648-point k-mesh for the density and further k-points of its own for the field's response): 5.2 min on 16 vCPUs (Intel Xeon)."]}}